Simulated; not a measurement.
{"formula": "HfZr2Mn8Al", "space_group": "P3m1", "property": "plasma frequency and Fermi velocity", "method": {"name": "r²SCAN", "program": "The DFT code and BoltzTraP2 26.3.1", "known_error": "In our tests on 28 metals, its plasma frequencies missed the measured ones by 13% in the median and were mostly too high, most of all in the magnets Fe and FeSn, at 1.7 and 2.6 times the measured."}, "notes": ["BoltzTraP2 interpolated the bands from 1134 irreducible k-points. The sums over the Fermi surface are at 300 K, without spin–orbit coupling, averaged over magnetic domains. The plasma frequency is Drude's, unscreened. All electrons are taken to have one mean free path λ, which isn't calculated. Correlations that make electrons heavier are left out.", "These are the figures of the magnetic order that is given, and can change much with that order.", "The remaining notes are on the crystal's structure and ground state.", "A non-collinear magnetic order, of which none was calculated, may be lower.", "r²SCAN can give a metal moments that are too large, or that the real one lacks, and can choose the wrong order.", "r²SCAN's large moments on Mn made several metals' volumes over 5% too large in our tests."], "caution": "The crystal's structure or ground state is in some doubt; see the notes after the results.", "values": {"plasma_frequency_eV": 1.03, "rms_fermi_velocity_1e5_m_per_s": 1.0, "resistivity_times_mean_free_path_1e-16_ohm_m2": 53.6, "lowest_plasma_frequency_eV": 0.9, "highest_plasma_frequency_eV": 1.25, "resistivity_times_mean_free_path_along_best_axis_1e-16_ohm_m2": 40.4, "resistivity_times_mean_free_path_along_worst_axis_1e-16_ohm_m2": 64.1}, "structure": {"cell": {"a": 5.141, "c": 8.194}, "sites": [["Hf", "1a", 0, 0, 0], ["Zr", "1a", 0, 0, 0.3635], ["Zr", "1b", "1/3", "2/3", 0.5165], ["Mn", "1c", "2/3", "1/3", 0.4343], ["Mn", "1c", "2/3", "1/3", 0.9359], ["Mn", "3d", 0.4953, 0.5047, 0.183], ["Mn", "3d", 0.8379, 0.1621, 0.6915], ["Al", "1b", "1/3", "2/3", 0.8799]], "relaxed_in": "r²SCAN", "starting_structure": "a calculated one, made by putting other elements into a structure from the Materials Project or the Crystallography Open Database and relaxing it with the learned potential PET-OMat"}, "ground_state": {"method": "r²SCAN", "program": "dft", "energy_above_hull_meV_per_atom": 41, "magnetic_order": "antiferromagnetic"}, "notes_on_the_results": {"notes": ["The plasma frequency is 0.90 eV in the ab plane and 1.25 along c, with a root mean square of 1.03. On their own k-mesh, these sums have 0.62 states per eV and atom at the Fermi level.", "The resistivity times λ is 64.1 × 10⁻¹⁶ Ω m² in the ab plane and 40.4 along c, with a harmonic mean of 53.6.", "The remaining notes are on the crystal's structure and ground state.", "In its magnetic order, a distortion strains the crystal by up to 1.4% and shifts atoms by up to 0.07 Å, which is averaged out in the structure that is given."]}, "run_times": {"this_property": ["r²SCAN single point with band energies, 14 runs (24 atoms, 240 k-points, spin-polarised): from 1.8 min (bands at 64 k-points) to 4.2 min (bands at 283 k-points) on 16 vCPUs (AMD EPYC), summing to 46 min.", "BoltzTraP2, band interpolation and Boltzmann transport, 4 runs (24 atoms): from 4 s (24 bands, 64 irreducible k-points) to 13 s (26 bands, 1,134 irreducible k-points) on 4 vCPUs (AMD EPYC), summing to 27 s.", "Together these used 12 vCPU-hours."]}}